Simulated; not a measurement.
{"material": "NiSi on InGaAs₂(001)", "family": "semiconductors under one contact", "design": {"semiconductor": "InGaAs2", "face": "(001)", "contact": "NiSi"}, "name": "NiSi on InGaAs₂(001)", "semiconductor": "InGaAs2", "semiconductor_face": "(001)", "contact": "NiSi", "contact_structure": "MnP type", "contact_space_group": "Pnma", "spin": "none, so any magnetic order is left out", "terminating_element": null, "segregated_element": null, "method": "Periodic cells of alternating semiconductor and contact, each with two interfaces and its own orientation of the contact, which takes the strain. The learned potential PET-MAD chose each cell's endings and arrangement. Our DFT code then relaxed all but the semiconductor's middle in r²SCAN (PAW, 480 eV). A barrier joins r²SCAN's Fermi level to the bulk's HSE06 band edges through the electrostatic potential in that middle, with spin–orbit coupling in the valence edge. It and the interface energy are means of the cell's two interfaces. The interface energy is against the bulk semiconductor and the strained contact, whose strain energy is the learned potential's, at the chemical potentials given, which are in the middle of any range that is left free, and against the pure element for any added atoms. That with no reservoir has each cell at the potentials that favour it least, of those that the two crystals allow with the difference between the two mixed elements held as given. A relaxation has settled once its forces are under 0.12 eV/Å and the next step promises under 0.03 eV, or once they are under 0.35 eV/Å and two steps have gained under 0.03 eV.", "check_against_measurements": {"summary": "The calculated electron barriers were compared with 84 published values, for cleanly laid metals and a few silicides on 16 semiconductors, and their difference between two semiconductors under one contact was 0.42 eV off (root mean square), or 0.38 eV without two partly finished cases. Diamond, SiC, GaN and ZnO were then set aside, as their barriers had been 0.6 to 1.2 eV off in separate checks of changing the contact, and on the other eleven it was 0.30 eV off, against 0.58 eV for predicting none, with barriers that were 0.16 eV too low on average, and nearly 0.4 eV on ZnS, ZnTe and CdTe. The difference between two contacts on one III–V crystal was worse than predicting none, and so was that between two nitrides or other such compounds on Si or Ge. On Ge, counting a later comparison, six of the seven contacts that were calculated under 0.35 eV measure 0.49 to 0.60. The ordered alloys, InAs, GaSb, AlSb, AlP, BP, BAs, BeTe, CdSe, the polar faces of CdS, compound contacts on any of these but Si and Ge, hole barriers, interface energies and the effect of changing the face are unchecked.", "properties": {"electron barrier": {"bar": "missed, with an error in a change of 0.42 eV, against a bar of 0.40 and 1.50 for predicting no change, once two partly finished cases are counted", "least_change_taken_as_resolved": "0.45 eV"}}, "failed": {"a barrier's change between two contacts on one III–V crystal": "an error in a change of 0.22 eV, against a bar of 0.40 and 0.17 for predicting no change", "a barrier's change between two nitrides or other such compounds on Si or Ge": "an error in a change of 0.36 eV, against a bar of 0.40 and 0.26 for predicting no change"}}, "notes": ["arsenic's chemical potential is against its layers as r²SCAN relaxed them, which lie much further apart than in grey arsenic", "every interface is clean and at 0 K; the search lets the outer 3 to 4 Å of each crystal mix, which for a reactive metal can take up most or all of the contact, as that may be only 11 Å thick", "the search is short and can miss the lowest arrangement, and the barriers have no image lowering or band bending", "the k-mesh is shifted to leave out the zone's centre, so states at a band's very edge aren't sampled; a negative barrier means that the Fermi level lies in the band, and its size is rough", "VASP supplied the band edges' small steps from the k-mesh to the true extrema, and the spin–orbit shift", "the two mixed elements' chemical potentials differ as the energies of formation of InAs and GaAs do, or as nearly as the contact allows", "InGaAs₂ is an ordered crystal, which stands for the alloy with equal parts"], "caution": "Some of these results are doubtful; see the notes after them.", "electron_barrier_eV": 0.08, "hole_barrier_eV": 0.44, "hse06_band_gap_eV": 0.52, "interface_energy_J_per_m2": 1.23, "interface_energy_with_no_reservoir_J_per_m2": 1.69, "values_are": "means over the cells", "cells_without_a_result": 0, "barrier_standard_error_eV": 0.07, "barrier_standard_error_is": "from the 0.14 eV by which such a contact's cells usually scatter", "chemical_potentials_against_the_elements_eV": {"In": -0.36, "Ga": -0.49, "As": -0.36, "Ni": -0.48, "Si": -0.48}, "cells": [{"contact_face": "(110)", "contact_strains_percent": [5.5, -3.8], "area_angstrom2": 69.0, "formula": "As36Ga16In16Ni36Si32", "electron_barrier_eV": 0.13, "hole_barrier_eV": 0.39, "interface_energy_J_per_m2": 1.08, "rough_electron_barriers_at_the_semiconductors_upper_and_lower_faces_from_the_field_in_its_middle_eV": [0.22, 0.04], "k_mesh": [4, 4, 1], "largest_force_eV_per_angstrom": 0.086, "relaxation_settled": true, "thickest_mixed_layer_angstrom": 0.0, "contact_atoms": 68, "contact_atoms_over_3.6_angstrom_from_the_semiconductors": 38, "structure_from_the_learned_potential": {"lattice_angstrom": [[8.308, 0.0, 0.0], [0.0, 8.308, 0.0], [-0.401, 3.796, 36.84]], "species": ["Ni", "Ni", "Ni", "Ni", "Si", "Si", "Si", "Si", "Ni", "Ni", "Ni", "Ni", "Si", "Si", "Si", "Si", "Ni", "Ni", "Ni", "Ni", "As", "As", "As", "As", "In", "In", "In", "In", "As", "As", "As", "As", "Ga", "Ga", "Ga", "Ga", "As", "As", "As", "As", "In", "In", "In", "In", "As", "As", "As", "As", "Ga", "Ga", "Ga", "Ga", "As", "As", "As", "As", "In", "In", "In", "In", "As", "As", "As", "As", "Ga", "Ga", "Ga", "Ga", "As", "As", "As", "As", "In", "In", "In", "In", "As", "As", "As", "As", "Ga", "Ga", "Ga", "Ga", "As", "As", "As", "As", "Ni", "Ni", "Ni", "Ni", "Si", "Si", "Si", "Si", "Ni", "Ni", "Ni", "Ni", "Si", "Si", "Si", "Si", "Ni", "Ni", "Ni", "Ni", "Si", "Si", "Si", "Si", "Ni", "Ni", "Ni", "Ni", "Si", "Si", "Si", "Si", "Ni", "Ni", "Ni", "Ni", "Si", "Si", "Si", "Si", "Ni", "Ni", "Ni", "Ni", "Si", "Si", "Si", "Si"], "cartesian_positions_angstrom": [[7.774, 2.976, -15.541], [3.62, 7.13, -15.541], [7.804, 7.158, -15.37], [3.65, 3.004, -15.37], [1.601, 6.127, -14.978], [5.756, 1.973, -14.978], [3.525, 0.863, -14.599], [7.68, 5.017, -14.599], [5.618, 4.081, -14.201], [1.464, 8.235, -14.201], [5.6, 8.124, -14.138], [1.446, 3.97, -14.138], [0.356, 2.043, -13.559], [4.51, 6.197, -13.559], [3.479, 3.893, -13.014], [7.633, 8.047, -13.014], [2.4, 5.956, -12.817], [6.554, 1.801, -12.817], [2.518, 1.81, -12.812], [6.672, 5.964, -12.812], [4.578, 0.603, -12.141], [0.424, 4.757, -12.141], [5.638, 3.931, -11.868], [1.484, 8.086, -11.868], [2.053, 2.327, -10.378], [6.208, 6.481, -10.377], [2.137, 6.005, -10.191], [6.291, 1.85, -10.191], [4.217, 6.238, -8.647], [0.063, 2.083, -8.647], [8.278, 6.243, -8.688], [4.124, 2.089, -8.688], [0.029, -0.018, -7.284], [8.283, 4.186, -7.288], [4.129, 0.032, -7.289], [4.183, 4.136, -7.284], [6.233, 8.312, -5.946], [6.235, 4.152, -5.914], [2.081, -0.002, -5.914], [2.079, 4.158, -5.946], [6.231, 6.231, -4.323], [6.231, 2.077, -4.323], [2.077, 6.231, -4.323], [2.077, 2.077, -4.323], [0.0, 6.231, -2.726], [8.308, 2.077, -2.726], [4.154, 6.231, -2.726], [4.154, 2.077, -2.726], [0.0, 0.0, -1.363], [8.308, 4.154, -1.363], [4.154, 0.0, -1.363], [4.154, 4.154, -1.363], [6.231, 8.308, 0.0], [6.231, 4.154, 0.0], [2.077, 0.0, 0.0], [2.077, 4.154, 0.0], [6.231, 6.231, 1.597], [6.231, 2.077, 1.597], [2.077, 6.231, 1.597], [2.077, 2.077, 1.597], [0.0, 6.231, 3.195], [8.308, 2.077, 3.195], [4.154, 6.231, 3.195], [4.154, 2.077, 3.195], [0.0, 0.0, 4.557], [8.308, 4.154, 4.557], [4.154, 0.0, 4.557], [4.154, 4.154, 4.557], [6.233, 8.306, 5.914], [6.229, 4.144, 5.935], [2.075, -0.011, 5.935], [2.079, 4.152, 5.914], [6.202, 6.241, 7.517], [2.048, 2.087, 7.517], [6.248, 2.054, 7.536], [2.094, 6.208, 7.536], [4.139, 2.058, 9.089], [8.293, 6.212, 9.089], [0.005, 2.082, 9.16], [4.159, 6.236, 9.16], [0.071, 8.261, 10.455], [4.226, 4.106, 10.455], [4.07, 0.037, 10.512], [8.224, 4.192, 10.512], [6.242, 0.021, 11.726], [2.088, 4.175, 11.726], [2.029, 8.144, 12.027], [6.183, 3.99, 12.027], [2.385, 2.021, 13.17], [6.539, 6.175, 13.17], [6.73, 1.962, 13.234], [2.576, 6.116, 13.235], [4.629, 5.201, 13.694], [0.475, 1.046, 13.694], [6.609, 8.186, 14.079], [2.455, 4.032, 14.079], [4.479, 3.052, 14.61], [0.325, 7.206, 14.61], [4.578, 7.215, 14.69], [0.424, 3.061, 14.69], [7.725, 5.148, 14.807], [3.57, 0.994, 14.807], [2.452, 7.118, 15.328], [6.606, 2.964, 15.328], [5.614, 5.039, 15.83], [1.46, 0.885, 15.831], [1.468, 5.094, 15.852], [5.622, 0.94, 15.852], [3.596, 4.061, 16.428], [7.75, 8.215, 16.428], [5.478, 7.118, 16.759], [1.324, 2.964, 16.759], [7.562, 6.068, 17.162], [3.408, 1.913, 17.162], [3.423, 6.146, 17.23], [7.577, 1.992, 17.229], [6.53, 4.065, 17.732], [2.376, 8.219, 17.732], [1.315, 5.898, 18.097], [5.469, 1.744, 18.098], [4.41, 3.83, 18.63], [0.256, 7.984, 18.63], [0.298, 3.878, 18.627], [4.452, 8.032, 18.627], [2.386, 2.811, 19.089], [6.54, 6.965, 19.088], [4.219, 5.919, 19.501], [0.064, 1.765, 19.501], [6.325, 4.853, 19.964], [2.171, 0.699, 19.964], [2.224, 4.881, 20.02], [6.378, 0.727, 20.02], [5.357, 2.807, 20.5], [1.202, 6.961, 20.5], [0.083, 4.685, 20.852], [4.237, 0.531, 20.852]]}, "structure_relaxed_in_r2scan": {"lattice_angstrom": [[8.308, 0.0, 0.0], [0.0, 8.308, 0.0], [-0.395, 3.795, 36.85]], "species": ["Ni", "Ni", "Ni", "Ni", "Si", "Si", "Si", "Si", "Ni", "Ni", "Ni", "Ni", "Si", "Si", "Si", "Si", "Ni", "Ni", "Ni", "Ni", "As", "As", "As", "As", "In", "In", "In", "In", "As", "As", "As", "As", "Ga", "Ga", "Ga", "Ga", "As", "As", "As", "As", "In", "In", "In", "In", "As", "As", "As", "As", "Ga", "Ga", "Ga", "Ga", "As", "As", "As", "As", "In", "In", "In", "In", "As", "As", "As", "As", "Ga", "Ga", "Ga", "Ga", "As", "As", "As", "As", "In", "In", "In", "In", "As", "As", "As", "As", "Ga", "Ga", "Ga", "Ga", "As", "As", "As", "As", "Ni", "Ni", "Ni", "Ni", "Si", "Si", "Si", "Si", "Ni", "Ni", "Ni", "Ni", "Si", "Si", "Si", "Si", "Ni", "Ni", "Ni", "Ni", "Si", "Si", "Si", "Si", "Ni", "Ni", "Ni", "Ni", "Si", "Si", "Si", "Si", "Ni", "Ni", "Ni", "Ni", "Si", "Si", "Si", "Si", "Ni", "Ni", "Ni", "Ni", "Si", "Si", "Si", "Si"], "cartesian_positions_angstrom": [[7.778, 3.026, -15.573], [3.624, 7.18, -15.573], [7.806, 7.21, -15.41], [3.652, 3.056, -15.41], [1.606, 6.146, -14.989], [5.76, 1.992, -14.989], [3.509, 0.907, -14.603], [7.663, 5.061, -14.603], [5.604, 4.088, -14.183], [1.449, 8.242, -14.183], [5.584, 8.131, -14.157], [1.43, 3.977, -14.157], [0.315, 2.05, -13.558], [4.469, 6.204, -13.558], [3.451, 3.881, -12.985], [7.605, 8.035, -12.985], [2.358, 5.943, -12.804], [6.512, 1.789, -12.804], [2.457, 1.817, -12.82], [6.611, 5.971, -12.82], [4.49, 0.649, -12.197], [0.336, 4.803, -12.197], [5.615, 3.906, -11.852], [1.46, 8.06, -11.852], [2.095, 2.368, -10.379], [6.249, 6.522, -10.379], [2.171, 5.932, -10.205], [6.325, 1.778, -10.205], [4.247, 6.225, -8.651], [0.093, 2.071, -8.651], [8.317, 6.226, -8.688], [4.163, 2.072, -8.688], [0.045, -0.029, -7.29], [8.294, 4.17, -7.296], [4.14, 0.016, -7.296], [4.199, 4.125, -7.29], [6.244, 8.309, -5.94], [6.246, 4.15, -5.91], [2.092, -0.004, -5.91], [2.09, 4.155, -5.941], [6.231, 6.231, -4.323], [6.231, 2.077, -4.323], [2.077, 6.231, -4.323], [2.077, 2.077, -4.323], [0.0, 6.231, -2.726], [8.308, 2.077, -2.726], [4.154, 6.231, -2.726], [4.154, 2.077, -2.726], [0.0, 0.0, -1.363], [8.308, 4.154, -1.363], [4.154, 0.0, -1.363], [4.154, 4.154, -1.363], [6.231, 8.308, 0.0], [6.231, 4.154, 0.0], [2.077, 0.0, 0.0], [2.077, 4.154, 0.0], [6.231, 6.231, 1.597], [6.231, 2.077, 1.597], [2.077, 6.231, 1.597], [2.077, 2.077, 1.597], [0.0, 6.231, 3.195], [8.308, 2.077, 3.195], [4.154, 6.231, 3.195], [4.154, 2.077, 3.195], [0.0, 0.0, 4.557], [8.308, 4.154, 4.557], [4.154, 0.0, 4.557], [4.154, 4.154, 4.557], [6.234, 8.302, 5.911], [6.229, 4.14, 5.932], [2.075, -0.014, 5.932], [2.079, 4.148, 5.911], [6.214, 6.234, 7.518], [2.059, 2.08, 7.518], [6.255, 2.048, 7.535], [2.1, 6.202, 7.535], [4.149, 2.046, 9.095], [8.303, 6.2, 9.095], [0.01, 2.063, 9.158], [4.164, 6.217, 9.158], [0.096, 8.247, 10.476], [4.25, 4.093, 10.476], [4.082, 0.014, 10.519], [8.236, 4.169, 10.519], [6.25, -0.033, 11.728], [2.096, 4.121, 11.728], [2.062, 8.134, 12.025], [6.216, 3.98, 12.025], [2.34, 1.998, 13.186], [6.494, 6.152, 13.186], [6.671, 1.938, 13.275], [2.516, 6.092, 13.275], [4.582, 5.196, 13.708], [0.428, 1.042, 13.708], [6.574, 8.154, 14.098], [2.42, 4.0, 14.098], [4.464, 3.056, 14.623], [0.31, 7.21, 14.623], [4.558, 7.204, 14.723], [0.404, 3.05, 14.723], [7.72, 5.142, 14.79], [3.566, 0.988, 14.79], [2.433, 7.137, 15.343], [6.587, 2.983, 15.343], [5.614, 5.069, 15.825], [1.46, 0.915, 15.825], [1.458, 5.119, 15.838], [5.612, 0.965, 15.838], [3.601, 4.079, 16.426], [7.755, 8.234, 16.426], [5.47, 7.151, 16.769], [1.316, 2.997, 16.769], [7.566, 6.089, 17.164], [3.412, 1.935, 17.164], [3.423, 6.154, 17.234], [7.577, 2.0, 17.234], [6.517, 4.088, 17.721], [2.363, 8.242, 17.721], [1.319, 5.915, 18.098], [5.473, 1.761, 18.098], [4.408, 3.865, 18.634], [0.254, 8.019, 18.634], [0.28, 3.905, 18.639], [4.434, 8.06, 18.639], [2.387, 2.833, 19.075], [6.542, 6.987, 19.075], [4.23, 5.949, 19.512], [0.076, 1.795, 19.512], [6.347, 4.88, 19.955], [2.193, 0.726, 19.955], [2.238, 4.898, 20.003], [6.392, 0.744, 20.003], [5.366, 2.833, 20.49], [1.212, 6.987, 20.49], [0.1, 4.73, 20.88], [4.254, 0.576, 20.88]]}}, {"contact_face": "(001)", "contact_strains_percent": [4.5, -3.4], "area_angstrom2": 103.5, "formula": "As49Ga24In25Ni61Si48", "electron_barrier_eV": 0.14, "hole_barrier_eV": 0.37, "interface_energy_J_per_m2": 1.3, "rough_electron_barriers_at_the_semiconductors_upper_and_lower_faces_from_the_field_in_its_middle_eV": [0.27, 0.02], "k_mesh": [4, 2, 1], "largest_force_eV_per_angstrom": 0.059, "relaxation_settled": true, "thickest_mixed_layer_angstrom": 1.3, "contact_atoms": 109, "contact_atoms_over_3.6_angstrom_from_the_semiconductors": 55, "structure_from_the_learned_potential": {"lattice_angstrom": [[8.308, 0.0, 0.0], [0.0, 12.462, 0.0], [3.568, 6.212, 36.16]], "species": ["Ni", "Ni", "Ni", "Ni", "Ni", "Ni", "Si", "Si", "Si", "Si", "Si", "Si", "Si", "Si", "Si", "Si", "Si", "Si", "Ni", "Ni", "Ni", "Ni", "Ni", "Ni", "Ni", "Ni", "Ni", "Ni", "Ni", "Ni", "As", "As", "As", "As", "As", "As", "In", "In", "In", "In", "In", "In", "In", "As", "As", "As", "As", "As", "As", "Ga", "Ga", "Ga", "Ga", "Ga", "Ga", "As", "As", "As", "As", "As", "As", "In", "In", "In", "In", "In", "In", "As", "As", "As", "As", "As", "As", "Ga", "Ga", "Ga", "Ga", "Ga", "Ga", "As", "As", "As", "As", "As", "As", "In", "In", "In", "In", "In", "In", "As", "As", "As", "As", "As", "As", "Ga", "Ga", "Ga", "Ga", "Ga", "Ga", "As", "As", "As", "As", "As", "As", "In", "In", "In", "In", "In", "In", "As", "As", "As", "As", "As", "Ni", "Ga", "As", "As", "Ga", "Ga", "Ga", "Ga", "Ga", "Ni", "Ni", "Ni", "Ni", "Ni", "Ni", "Ni", "Ni", "Ni", "Ni", "Ni", "Ni", "Si", "Si", "Si", "Si", "Si", "Si", "Si", "Si", "Si", "Si", "Si", "Si", "Ni", "Ni", "Ni", "Ni", "Ni", "Ni", "Ni", "Ni", "Ni", "Ni", "Ni", "Ni", "Si", "Si", "Si", "Si", "Si", "Si", "Si", "Si", "Si", "Si", "Si", "Si", "Ni", "Ni", "Ni", "Ni", "Ni", "Ni", "Ni", "Ni", "Ni", "Ni", "Ni", "Ni", "Si", "Si", "Si", "Si", "Si", "Si", "Si", "Si", "Si", "Si", "Si", "Si", "Ni", "Ni", "Ni", "Ni", "Ni", "Ni"], "cartesian_positions_angstrom": [[2.91, 8.057, -15.847], [8.35, 3.958, -15.835], [5.582, 12.219, -15.79], [5.6, 6.007, -15.772], [2.799, 1.798, -15.741], [0.06, 10.148, -15.692], [2.274, 4.204, -15.265], [2.321, 10.38, -15.212], [5.05, 2.049, -15.235], [7.856, 6.259, -15.204], [7.786, -0.019, -15.145], [5.089, 8.311, -15.083], [4.622, 4.598, -14.273], [2.064, 6.746, -14.249], [7.366, 2.724, -14.243], [4.706, 10.887, -14.181], [1.818, 0.509, -14.058], [7.455, 8.815, -14.052], [1.302, 2.852, -13.803], [1.39, 8.938, -13.801], [4.11, 0.697, -13.693], [6.8, 4.978, -13.668], [4.335, 6.81, -13.509], [6.947, 11.083, -13.534], [8.045, 0.922, -13.087], [2.747, 11.057, -13.081], [0.163, 6.807, -13.086], [2.622, 4.907, -13.031], [5.483, 2.725, -13.039], [5.429, 9.093, -12.929], [3.13, 2.528, -12.432], [3.092, 8.711, -12.258], [0.324, 4.429, -12.264], [5.897, 0.343, -12.2], [6.379, 7.095, -12.15], [1.044, 11.986, -11.758], [4.769, 4.737, -11.461], [2.066, 6.443, -10.816], [6.232, 10.282, -10.728], [6.222, 2.345, -10.34], [2.081, 1.563, -10.188], [2.186, 10.139, -10.09], [6.281, 6.351, -9.585], [8.204, 10.296, -8.803], [3.899, 6.317, -8.613], [4.357, 10.426, -8.698], [8.283, 2.113, -8.724], [4.178, 2.037, -8.639], [0.316, 6.243, -8.636], [-0.034, -0.032, -7.384], [8.347, 4.149, -7.277], [8.319, 8.325, -7.275], [4.195, 12.461, -7.256], [4.101, 4.155, -7.307], [4.147, 8.388, -7.258], [6.267, -0.011, -5.921], [6.221, 4.163, -5.964], [6.237, 8.299, -5.924], [2.056, 12.451, -5.972], [2.079, 4.142, -5.896], [2.074, 8.341, -5.906], [6.231, 10.385, -4.323], [6.231, 2.077, -4.323], [6.231, 6.231, -4.323], [2.077, 10.385, -4.323], [2.077, 2.077, -4.323], [2.077, 6.231, -4.323], [0.0, 10.385, -2.726], [8.308, 2.077, -2.726], [8.308, 6.231, -2.726], [4.154, 10.385, -2.726], [4.154, 2.077, -2.726], [4.154, 6.231, -2.726], [0.0, 0.0, -1.363], [8.308, 4.154, -1.363], [8.308, 8.308, -1.363], [4.154, 12.462, -1.363], [4.154, 4.154, -1.363], [4.154, 8.308, -1.363], [6.231, 0.0, 0.0], [6.231, 4.154, 0.0], [6.231, 8.308, 0.0], [2.077, 12.462, 0.0], [2.077, 4.154, 0.0], [2.077, 8.308, 0.0], [6.231, 10.385, 1.597], [6.231, 2.077, 1.597], [6.231, 6.231, 1.597], [2.077, 10.385, 1.597], [2.077, 2.077, 1.597], [2.077, 6.231, 1.597], [0.0, 10.385, 3.195], [8.308, 2.077, 3.195], [8.308, 6.231, 3.195], [4.154, 10.385, 3.195], [4.154, 2.077, 3.195], [4.154, 6.231, 3.195], [0.0, 0.0, 4.557], [8.308, 4.154, 4.557], [8.308, 8.308, 4.557], [4.154, 12.462, 4.557], [4.154, 4.154, 4.557], [4.154, 8.308, 4.557], [6.184, -0.082, 5.974], [6.258, 4.105, 5.847], [6.188, 8.399, 5.934], [2.105, 12.514, 5.974], [2.058, 4.046, 5.936], [2.117, 8.347, 5.928], [2.171, 6.196, 7.392], [6.211, 6.221, 7.333], [2.446, 10.424, 7.548], [6.252, 2.064, 7.488], [5.722, 10.368, 7.71], [2.015, 2.059, 7.781], [-0.06, 10.299, 8.528], [8.324, 6.096, 8.964], [4.331, 3.18, 9.124], [4.228, 5.628, 8.981], [-0.198, 2.063, 9.413], [4.032, 10.552, 9.645], [0.379, 8.343, 9.811], [3.015, 0.106, 9.861], [2.801, 8.793, 10.539], [8.011, 4.268, 10.606], [5.429, 0.127, 10.694], [-0.024, 11.073, 10.811], [5.403, 6.601, 11.006], [2.74, 2.723, 11.068], [7.761, 6.808, 11.429], [5.058, 2.691, 11.436], [7.571, 0.831, 11.433], [1.99, 4.957, 11.61], [2.286, 11.063, 11.5], [4.92, 9.011, 11.549], [3.403, 7.058, 12.181], [0.906, 8.961, 12.12], [0.733, 2.764, 12.213], [6.354, 11.01, 12.206], [3.496, 0.69, 12.161], [6.354, 4.754, 12.243], [6.944, 8.753, 12.509], [4.073, 4.693, 12.524], [1.255, 0.466, 12.571], [4.156, 10.848, 12.714], [1.262, 6.733, 12.771], [6.839, 2.541, 12.757], [7.242, 12.474, 13.629], [4.497, 2.079, 13.613], [1.691, 4.153, 13.702], [4.476, 8.309, 13.68], [1.761, 10.394, 13.638], [7.246, 6.215, 13.653], [7.831, 10.066, 14.189], [4.991, 5.977, 14.204], [2.253, 1.811, 14.201], [5.021, 12.219, 14.26], [2.224, 8.093, 14.304], [7.783, 3.898, 14.294], [3.645, 10.139, 14.92], [3.635, 3.911, 14.825], [0.856, 12.205, 14.824], [6.404, 8.034, 14.839], [0.839, 5.987, 14.936], [6.39, 1.821, 14.923], [3.096, 12.489, 15.43], [3.096, 6.239, 15.433], [0.349, 2.07, 15.421], [5.906, 10.358, 15.392], [0.312, 8.31, 15.476], [5.853, 4.172, 15.434], [5.455, 0.464, 16.466], [5.451, 6.701, 16.405], [2.706, 2.553, 16.383], [-0.071, 10.842, 16.379], [2.684, 8.79, 16.476], [-0.083, 4.605, 16.478], [4.923, 2.826, 17.002], [4.94, 9.028, 16.979], [2.178, 4.872, 16.992], [7.722, 0.707, 16.956], [2.148, 11.141, 16.966], [7.683, 6.942, 17.004], [3.541, 0.762, 17.654], [3.55, 6.951, 17.648], [0.814, 2.787, 17.635], [6.336, 11.081, 17.614], [0.753, 9.042, 17.659], [6.292, 4.882, 17.653], [4.077, 10.88, 18.141], [4.067, 4.629, 18.257], [1.315, 0.489, 18.219], [6.823, 8.738, 18.216], [1.302, 6.69, 18.183], [6.873, 2.554, 18.145], [4.49, 2.108, 19.221], [4.479, 8.308, 19.201], [1.736, 4.145, 19.206], [7.278, 12.442, 19.141], [1.699, 10.419, 19.162], [7.221, 6.217, 19.212], [5.025, 12.239, 19.698], [4.983, 5.981, 19.826], [2.237, 1.843, 19.817], [7.77, 10.111, 19.733], [2.234, 8.055, 19.728], [7.818, 3.871, 19.748]]}, "structure_relaxed_in_r2scan": {"lattice_angstrom": [[8.308, 0.0, 0.0], [0.0, 12.462, 0.0], [3.568, 6.22, 36.202]], "species": ["Ni", "Ni", "Ni", "Ni", "Ni", "Ni", "Si", "Si", "Si", "Si", "Si", "Si", "Si", "Si", "Si", "Si", "Si", "Si", "Ni", "Ni", "Ni", "Ni", "Ni", "Ni", "Ni", "Ni", "Ni", "Ni", "Ni", "Ni", "As", "As", "As", "As", "As", "As", "In", "In", "In", "In", "In", "In", "In", "As", "As", "As", "As", "As", "As", "Ga", "Ga", "Ga", "Ga", "Ga", "Ga", "As", "As", "As", "As", "As", "As", "In", "In", "In", "In", "In", "In", "As", "As", "As", "As", "As", "As", "Ga", "Ga", "Ga", "Ga", "Ga", "Ga", "As", "As", "As", "As", "As", "As", "In", "In", "In", "In", "In", "In", "As", "As", "As", "As", "As", "As", "Ga", "Ga", "Ga", "Ga", "Ga", "Ga", "As", "As", "As", "As", "As", "As", "In", "In", "In", "In", "In", "In", "As", "As", "As", "As", "As", "Ni", "Ga", "As", "As", "Ga", "Ga", "Ga", "Ga", "Ga", "Ni", "Ni", "Ni", "Ni", "Ni", "Ni", "Ni", "Ni", "Ni", "Ni", "Ni", "Ni", "Si", "Si", "Si", "Si", "Si", "Si", "Si", "Si", "Si", "Si", "Si", "Si", "Ni", "Ni", "Ni", "Ni", "Ni", "Ni", "Ni", "Ni", "Ni", "Ni", "Ni", "Ni", "Si", "Si", "Si", "Si", "Si", "Si", "Si", "Si", "Si", "Si", "Si", "Si", "Ni", "Ni", "Ni", "Ni", "Ni", "Ni", "Ni", "Ni", "Ni", "Ni", "Ni", "Ni", "Si", "Si", "Si", "Si", "Si", "Si", "Si", "Si", "Si", "Si", "Si", "Si", "Ni", "Ni", "Ni", "Ni", "Ni", "Ni"], "cartesian_positions_angstrom": [[2.893, 8.033, -15.857], [8.342, 3.941, -15.851], [5.568, 12.207, -15.813], [5.586, 6.015, -15.778], [2.792, 1.799, -15.774], [0.051, 10.13, -15.729], [2.272, 4.212, -15.249], [2.302, 10.397, -15.187], [5.045, 2.054, -15.223], [7.863, 6.265, -15.206], [7.784, 0.014, -15.16], [5.076, 8.35, -15.109], [4.632, 4.609, -14.261], [2.053, 6.7, -14.258], [7.375, 2.685, -14.256], [4.689, 10.887, -14.184], [1.835, 0.492, -14.067], [7.46, 8.806, -14.058], [1.326, 2.829, -13.814], [1.4, 8.895, -13.832], [4.113, 0.693, -13.707], [6.826, 4.936, -13.725], [4.303, 6.867, -13.542], [6.943, 11.073, -13.607], [8.078, 0.905, -13.103], [2.728, 11.047, -13.073], [0.151, 6.79, -13.083], [2.664, 4.88, -13.021], [5.481, 2.734, -13.044], [5.434, 9.1, -12.956], [3.159, 2.539, -12.415], [3.097, 8.74, -12.243], [0.335, 4.427, -12.297], [5.917, 0.338, -12.22], [6.415, 7.163, -12.111], [1.03, 12.004, -11.697], [4.81, 4.756, -11.468], [2.083, 6.446, -10.854], [6.244, 10.273, -10.763], [6.194, 2.346, -10.348], [2.081, 1.563, -10.178], [2.218, 10.21, -10.08], [6.274, 6.319, -9.573], [8.205, 10.276, -8.8], [3.875, 6.332, -8.604], [4.392, 10.421, -8.678], [8.268, 2.112, -8.724], [4.17, 2.048, -8.626], [0.323, 6.23, -8.629], [-0.036, -0.045, -7.395], [8.332, 4.144, -7.286], [8.314, 8.315, -7.274], [4.193, 12.453, -7.256], [4.086, 4.171, -7.298], [4.132, 8.39, -7.247], [6.267, -0.009, -5.917], [6.213, 4.163, -5.958], [6.228, 8.296, -5.916], [2.052, 12.452, -5.971], [2.061, 4.141, -5.89], [2.065, 8.343, -5.892], [6.231, 10.385, -4.323], [6.231, 2.077, -4.323], [6.231, 6.231, -4.323], [2.077, 10.385, -4.323], [2.077, 2.077, -4.323], [2.077, 6.231, -4.323], [0.0, 10.385, -2.726], [8.308, 2.077, -2.726], [8.308, 6.231, -2.726], [4.154, 10.385, -2.726], [4.154, 2.077, -2.726], [4.154, 6.231, -2.726], [0.0, 0.0, -1.363], [8.308, 4.154, -1.363], [8.308, 8.308, -1.363], [4.154, 12.462, -1.363], [4.154, 4.154, -1.363], [4.154, 8.308, -1.363], [6.231, 0.0, 0.0], [6.231, 4.154, 0.0], [6.231, 8.308, 0.0], [2.077, 12.462, 0.0], [2.077, 4.154, 0.0], [2.077, 8.308, 0.0], [6.231, 10.385, 1.597], [6.231, 2.077, 1.597], [6.231, 6.231, 1.597], [2.077, 10.385, 1.597], [2.077, 2.077, 1.597], [2.077, 6.231, 1.597], [0.0, 10.385, 3.195], [8.308, 2.077, 3.195], [8.308, 6.231, 3.195], [4.154, 10.385, 3.195], [4.154, 2.077, 3.195], [4.154, 6.231, 3.195], [0.0, 0.0, 4.557], [8.308, 4.154, 4.557], [8.308, 8.308, 4.557], [4.154, 12.462, 4.557], [4.154, 4.154, 4.557], [4.154, 8.308, 4.557], [6.168, -0.087, 5.969], [6.26, 4.108, 5.824], [6.19, 8.405, 5.925], [2.113, 12.534, 5.985], [2.056, 4.072, 5.92], [2.125, 8.37, 5.937], [2.179, 6.214, 7.405], [6.252, 6.223, 7.318], [2.456, 10.442, 7.595], [6.255, 2.072, 7.458], [5.711, 10.346, 7.75], [2.007, 2.109, 7.778], [-0.066, 10.286, 8.512], [8.34, 6.078, 8.956], [4.324, 3.197, 9.082], [4.262, 5.645, 8.922], [-0.226, 2.028, 9.338], [4.06, 10.59, 9.71], [0.394, 8.34, 9.811], [2.986, 0.114, 9.866], [2.814, 8.791, 10.556], [8.04, 4.204, 10.58], [5.441, 0.162, 10.737], [-0.018, 11.103, 10.775], [5.39, 6.564, 10.99], [2.696, 2.715, 11.032], [7.752, 6.814, 11.415], [5.011, 2.728, 11.438], [7.609, 0.849, 11.434], [1.993, 4.947, 11.631], [2.268, 11.084, 11.501], [4.959, 8.975, 11.536], [3.416, 7.029, 12.221], [0.889, 8.985, 12.136], [0.75, 2.782, 12.293], [6.372, 10.991, 12.194], [3.49, 0.693, 12.152], [6.38, 4.748, 12.223], [6.952, 8.74, 12.515], [4.095, 4.699, 12.532], [1.252, 0.477, 12.593], [4.165, 10.827, 12.658], [1.256, 6.746, 12.751], [6.832, 2.544, 12.718], [7.226, 12.493, 13.591], [4.476, 2.096, 13.584], [1.691, 4.187, 13.722], [4.478, 8.316, 13.664], [1.747, 10.417, 13.63], [7.239, 6.213, 13.626], [7.804, 10.077, 14.212], [4.982, 5.973, 14.244], [2.244, 1.802, 14.24], [4.999, 12.219, 14.24], [2.214, 8.089, 14.304], [7.768, 3.888, 14.305], [3.636, 10.133, 14.906], [3.635, 3.895, 14.838], [0.832, 12.208, 14.837], [6.4, 8.022, 14.844], [0.814, 6.003, 14.946], [6.362, 1.827, 14.912], [3.085, 12.488, 15.444], [3.084, 6.252, 15.442], [0.336, 2.082, 15.432], [5.885, 10.378, 15.407], [0.309, 8.336, 15.488], [5.85, 4.182, 15.457], [5.464, 0.44, 16.44], [5.46, 6.687, 16.427], [2.709, 2.537, 16.407], [-0.066, 10.827, 16.393], [2.689, 8.775, 16.462], [-0.083, 4.593, 16.473], [4.934, 2.816, 17.018], [4.952, 9.023, 16.991], [2.181, 4.873, 17.0], [7.735, 0.705, 16.969], [2.163, 11.133, 16.988], [7.698, 6.951, 17.016], [3.565, 0.742, 17.668], [3.553, 6.955, 17.665], [0.815, 2.79, 17.657], [6.343, 11.087, 17.626], [0.773, 9.046, 17.682], [6.308, 4.881, 17.673], [4.087, 10.85, 18.176], [4.072, 4.614, 18.271], [1.325, 0.481, 18.247], [6.837, 8.741, 18.24], [1.305, 6.672, 18.214], [6.876, 2.535, 18.183], [4.493, 2.111, 19.242], [4.471, 8.322, 19.22], [1.718, 4.153, 19.233], [7.277, 12.458, 19.158], [1.697, 10.438, 19.196], [7.217, 6.244, 19.221], [5.015, 12.229, 19.716], [4.973, 5.981, 19.835], [2.235, 1.839, 19.835], [7.764, 10.118, 19.766], [2.217, 8.051, 19.744], [7.778, 3.888, 19.765]]}}, {"contact_face": "(001)", "contact_strains_percent": [6.2, -4.9], "area_angstrom2": 103.5, "formula": "As47Ga23In24Ni72Si61", "electron_barrier_eV": -0.01, "hole_barrier_eV": 0.53, "interface_energy_J_per_m2": 1.29, "rough_electron_barriers_at_the_semiconductors_upper_and_lower_faces_from_the_field_in_its_middle_eV": [-0.15, 0.12], "depth_of_the_deepest_atom_whose_bonding_differs_from_the_bulks_angstrom": 4.2, "k_mesh": [4, 2, 1], "largest_force_eV_per_angstrom": 0.063, "relaxation_settled": true, "thickest_mixed_layer_angstrom": 0.3, "contact_atoms": 133, "contact_atoms_over_3.6_angstrom_from_the_semiconductors": 77, "structure_from_the_learned_potential": {"lattice_angstrom": [[4.154, 4.154, 0.0], [-12.462, 12.462, 0.0], [2.0, -2.891, 37.89]], "species": ["Ni", "Ni", "Ni", "Ni", "Ni", "Ni", "Si", "Si", "Si", "Si", "Si", "Si", "Si", "Si", "Si", "Si", "Si", "Si", "Ni", "Ni", "Ni", "Ni", "Ni", "Ni", "Ni", "Ni", "Ni", "Ni", "Ni", "Ni", "As", "As", "As", "As", "As", "In", "Ga", "In", "In", "In", "In", "As", "As", "As", "As", "As", "As", "In", "Ga", "Ga", "Ga", "Ga", "Ga", "Ga", "As", "As", "As", "As", "As", "As", "In", "In", "In", "In", "In", "In", "As", "As", "As", "As", "As", "As", "Ga", "Ga", "Ga", "Ga", "Ga", "Ga", "As", "As", "As", "As", "As", "As", "In", "In", "In", "In", "In", "In", "As", "As", "As", "As", "As", "As", "Ga", "Ga", "Ga", "Ga", "Ga", "Ga", "As", "As", "As", "As", "As", "As", "In", "In", "In", "In", "In", "In", "As", "As", "As", "As", "As", "As", "Ga", "Ga", "Ga", "Si", "Ga", "Ni", "Ni", "Ni", "Ni", "Ni", "Ni", "Ni", "Ni", "Ni", "Ni", "Ni", "Ni", "Si", "Si", "Si", "Si", "Si", "Si", "Si", "Si", "Si", "Si", "Si", "Si", "Ni", "Ni", "Ni", "Ni", "Ni", "Ni", "Ni", "Ni", "Ni", "Ni", "Ni", "Ni", "Si", "Si", "Si", "Si", "Si", "Si", "Si", "Si", "Si", "Si", "Si", "Si", "Ni", "Ni", "Ni", "Ni", "Ni", "Ni", "Ni", "Ni", "Ni", "Ni", "Ni", "Ni", "Si", "Si", "Si", "Si", "Si", "Si", "Si", "Si", "Si", "Si", "Si", "Si", "Ni", "Ni", "Ni", "Ni", "Ni", "Ni", "Ni", "Ni", "Ni", "Ni", "Ni", "Ni", "Si", "Si", "Si", "Si", "Si", "Si", "Si", "Si", "Si", "Si", "Si", "Si", "Ni", "Ni", "Ni", "Ni", "Ni", "Ni"], "cartesian_positions_angstrom": [[-6.273, 8.68, -15.408], [-2.812, 7.996, -15.411], [-3.455, 3.167, -15.39], [-9.662, 9.395, -15.37], [0.034, 2.499, -15.357], [-8.956, 14.263, -15.305], [-5.01, 4.962, -14.898], [-4.33, 9.793, -14.882], [-1.508, 4.295, -14.852], [-7.74, 10.548, -14.817], [1.974, 3.61, -14.737], [-11.2, 11.313, -14.758], [-5.792, 11.954, -13.797], [-3.108, 6.416, -13.786], [0.443, 5.763, -13.742], [-0.259, 0.939, -13.742], [-6.608, 7.11, -13.804], [-9.171, 12.712, -13.649], [-4.571, 8.176, -13.311], [-1.074, 7.536, -13.293], [-8.052, 8.913, -13.284], [-1.763, 2.763, -13.18], [-10.876, 14.573, -13.051], [-7.212, 13.802, -13.29], [-1.505, 5.172, -12.748], [-5.072, 5.776, -12.755], [-7.563, 11.29, -12.656], [2.036, 4.523, -12.631], [-4.342, 10.552, -12.73], [-11.095, 12.164, -12.608], [-2.723, 8.66, -11.892], [-3.404, 4.163, -11.878], [-6.232, 9.062, -11.846], [0.072, 3.663, -11.818], [-9.607, 10.428, -11.988], [-8.854, 15.132, -11.468], [-11.255, 13.65, -10.753], [-6.263, 11.168, -10.133], [1.932, 5.986, -10.486], [-2.088, 6.359, -10.416], [-6.21, 6.711, -10.269], [-8.117, 10.362, -8.389], [-0.092, 1.966, -8.814], [-4.13, 10.5, -8.644], [-8.585, 14.482, -8.748], [-4.12, 6.309, -8.711], [-0.032, 6.246, -8.749], [-6.165, 13.946, -9.543], [-8.212, 8.273, -7.12], [-8.413, 12.461, -7.204], [-4.135, 4.181, -7.354], [-4.072, 8.362, -7.33], [-0.092, -0.045, -7.365], [-0.008, 4.151, -7.392], [-6.246, 12.485, -5.899], [-10.503, 12.457, -5.915], [-2.027, 8.318, -5.939], [-6.109, 8.302, -5.874], [2.028, 4.141, -5.956], [-2.063, 4.138, -5.977], [-6.231, 10.385, -4.323], [-10.385, 10.385, -4.323], [-2.077, 6.231, -4.323], [-6.231, 6.231, -4.323], [2.077, 2.077, -4.323], [-2.077, 2.077, -4.323], [-4.154, 10.385, -2.726], [-8.308, 10.385, -2.726], [0.0, 6.231, -2.726], [-4.154, 6.231, -2.726], [-8.308, 14.54, -2.726], [0.0, 2.077, -2.726], [-8.308, 8.308, -1.363], [-8.308, 12.462, -1.363], [-4.154, 4.154, -1.363], [-4.154, 8.308, -1.363], [0.0, 0.0, -1.363], [0.0, 4.154, -1.363], [-6.231, 12.462, 0.0], [-10.385, 12.462, 0.0], [-2.077, 8.308, 0.0], [-6.231, 8.308, 0.0], [2.077, 4.154, 0.0], [-2.077, 4.154, 0.0], [-6.231, 10.385, 1.597], [-10.385, 10.385, 1.597], [-2.077, 6.231, 1.597], [-6.231, 6.231, 1.597], [2.077, 2.077, 1.597], [-2.077, 2.077, 1.597], [-4.154, 10.385, 3.195], [-8.308, 10.385, 3.195], [0.0, 6.231, 3.195], [-4.154, 6.231, 3.195], [-8.308, 14.54, 3.195], [0.0, 2.077, 3.195], [-8.308, 8.308, 4.557], [-8.308, 12.462, 4.557], [-4.154, 4.154, 4.557], [-4.154, 8.308, 4.557], [0.0, 0.0, 4.557], [0.0, 4.154, 4.557], [-6.22, 12.441, 5.999], [-10.381, 12.4, 5.913], [-2.078, 8.314, 5.975], [-6.212, 8.36, 5.93], [2.072, 4.167, 5.908], [-2.104, 4.155, 5.912], [-2.105, 6.191, 7.535], [1.982, 6.241, 7.503], [-10.329, 14.518, 7.426], [-2.098, 10.439, 7.531], [-10.211, 10.388, 7.62], [-6.198, 10.378, 7.682], [-0.027, 1.895, 8.981], [-8.312, 14.062, 9.084], [-0.083, 6.023, 9.216], [-4.15, 6.626, 9.216], [-3.904, 11.538, 9.218], [-9.0, 10.74, 10.086], [-8.137, 16.293, 10.124], [1.013, 3.938, 10.371], [-2.0, 9.21, 10.34], [-5.592, 9.941, 10.268], [-2.562, 4.463, 10.471], [-7.549, 8.928, 10.901], [-4.068, 8.248, 10.874], [-9.843, 14.536, 11.039], [-6.765, 13.824, 11.013], [-0.368, 7.508, 10.99], [-0.934, 2.706, 11.073], [-3.71, 10.67, 11.427], [-7.118, 11.293, 11.5], [-4.256, 5.857, 11.515], [-0.674, 5.181, 11.62], [-10.384, 12.063, 11.619], [2.766, 4.548, 11.835], [-5.256, 12.492, 12.066], [-5.913, 7.654, 12.026], [-2.312, 6.986, 12.051], [0.681, 1.411, 12.133], [1.273, 6.307, 12.157], [-8.489, 13.143, 12.217], [-3.888, 9.055, 13.042], [-0.373, 8.391, 13.113], [-7.335, 9.717, 13.089], [-0.999, 3.56, 13.189], [-10.714, 10.458, 13.154], [2.498, 2.84, 13.224], [-6.103, 6.051, 13.61], [-2.597, 5.383, 13.651], [-5.389, 10.884, 13.653], [-12.164, 12.289, 13.74], [0.917, 4.691, 13.727], [-8.769, 11.559, 13.749], [-8.385, 14.011, 14.408], [-9.153, 9.148, 14.325], [0.622, 2.249, 14.37], [-2.264, 7.795, 14.269], [-2.903, 2.966, 14.344], [-5.73, 8.464, 14.262], [-6.912, 12.151, 14.896], [-3.51, 11.468, 14.827], [-10.327, 12.864, 14.902], [-0.714, 5.961, 14.81], [2.806, 5.259, 14.829], [-4.216, 6.641, 14.789], [-8.129, 15.645, 15.946], [-8.853, 10.752, 15.928], [0.852, 3.876, 15.922], [-1.986, 9.389, 15.847], [-2.649, 4.576, 15.889], [-5.434, 10.058, 15.858], [-6.631, 13.77, 16.452], [-7.363, 8.913, 16.415], [-10.07, 14.482, 16.452], [-0.441, 7.556, 16.392], [-1.096, 2.71, 16.41], [-3.923, 8.231, 16.384], [-6.984, 11.337, 17.093], [-3.571, 10.652, 17.04], [-10.42, 12.048, 17.114], [-0.78, 5.135, 17.049], [2.72, 4.444, 17.077], [-4.276, 5.82, 17.023], [-8.486, 13.204, 17.617], [-5.054, 12.508, 17.617], [0.507, 1.446, 17.58], [-2.32, 6.967, 17.542], [1.172, 6.281, 17.547], [-5.78, 7.66, 17.576], [-6.551, 14.595, 18.67], [-7.262, 9.736, 18.647], [2.44, 2.837, 18.659], [-0.386, 8.364, 18.604], [-1.053, 3.521, 18.625], [-3.838, 9.049, 18.609], [-12.228, 12.296, 19.156], [-8.76, 11.597, 19.184], [0.894, 4.67, 19.131], [-6.06, 6.055, 19.126], [-2.594, 5.354, 19.111], [-5.328, 10.904, 19.175], [-8.421, 14.026, 19.822], [-9.118, 9.177, 19.833], [0.556, 2.252, 19.793], [-2.248, 7.774, 19.762], [-2.935, 2.93, 19.763], [-5.681, 8.479, 19.807], [-6.905, 12.182, 20.367], [-3.465, 11.498, 20.348], [-10.365, 12.882, 20.325], [-0.725, 5.924, 20.273], [2.763, 5.246, 20.289], [-4.185, 6.616, 20.283], [-8.147, 15.636, 21.38], [-8.831, 10.786, 21.408], [0.823, 3.846, 21.368], [-1.976, 9.379, 21.328], [-2.674, 4.525, 21.336], [-5.393, 10.085, 21.39], [-6.643, 13.806, 21.922], [-7.339, 8.951, 21.948], [-10.076, 14.473, 21.918], [-0.47, 7.529, 21.848], [-1.126, 2.692, 21.868], [-3.902, 8.219, 21.855]]}, "structure_relaxed_in_r2scan": {"lattice_angstrom": [[4.154, 4.154, 0.0], [-12.462, 12.462, 0.0], [2.021, -2.908, 37.9]], "species": ["Ni", "Ni", "Ni", "Ni", "Ni", "Ni", "Si", "Si", "Si", "Si", "Si", "Si", "Si", "Si", "Si", "Si", "Si", "Si", "Ni", "Ni", "Ni", "Ni", "Ni", "Ni", "Ni", "Ni", "Ni", "Ni", "Ni", "Ni", "As", "As", "As", "As", "As", "In", "Ga", "In", "In", "In", "In", "As", "As", "As", "As", "As", "As", "In", "Ga", "Ga", "Ga", "Ga", "Ga", "Ga", "As", "As", "As", "As", "As", "As", "In", "In", "In", "In", "In", "In", "As", "As", "As", "As", "As", "As", "Ga", "Ga", "Ga", "Ga", "Ga", "Ga", "As", "As", "As", "As", "As", "As", "In", "In", "In", "In", "In", "In", "As", "As", "As", "As", "As", "As", "Ga", "Ga", "Ga", "Ga", "Ga", "Ga", "As", "As", "As", "As", "As", "As", "In", "In", "In", "In", "In", "In", "As", "As", "As", "As", "As", "As", "Ga", "Ga", "Ga", "Si", "Ga", "Ni", "Ni", "Ni", "Ni", "Ni", "Ni", "Ni", "Ni", "Ni", "Ni", "Ni", "Ni", "Si", "Si", "Si", "Si", "Si", "Si", "Si", "Si", "Si", "Si", "Si", "Si", "Ni", "Ni", "Ni", "Ni", "Ni", "Ni", "Ni", "Ni", "Ni", "Ni", "Ni", "Ni", "Si", "Si", "Si", "Si", "Si", "Si", "Si", "Si", "Si", "Si", "Si", "Si", "Ni", "Ni", "Ni", "Ni", "Ni", "Ni", "Ni", "Ni", "Ni", "Ni", "Ni", "Ni", "Si", "Si", "Si", "Si", "Si", "Si", "Si", "Si", "Si", "Si", "Si", "Si", "Ni", "Ni", "Ni", "Ni", "Ni", "Ni", "Ni", "Ni", "Ni", "Ni", "Ni", "Ni", "Si", "Si", "Si", "Si", "Si", "Si", "Si", "Si", "Si", "Si", "Si", "Si", "Ni", "Ni", "Ni", "Ni", "Ni", "Ni"], "cartesian_positions_angstrom": [[-6.298, 8.694, -15.397], [-2.861, 7.993, -15.398], [-3.503, 3.173, -15.373], [-9.679, 9.412, -15.37], [-0.016, 2.504, -15.326], [-8.994, 14.276, -15.296], [-5.068, 5.009, -14.893], [-4.36, 9.83, -14.861], [-1.563, 4.331, -14.825], [-7.761, 10.585, -14.803], [1.926, 3.641, -14.732], [-11.23, 11.339, -14.783], [-5.797, 11.966, -13.798], [-3.14, 6.397, -13.778], [0.42, 5.758, -13.734], [-0.27, 0.908, -13.747], [-6.617, 7.11, -13.819], [-9.169, 12.725, -13.644], [-4.583, 8.189, -13.333], [-1.091, 7.546, -13.365], [-8.064, 8.94, -13.296], [-1.767, 2.773, -13.193], [-10.869, 14.565, -13.069], [-7.208, 13.832, -13.311], [-1.53, 5.194, -12.71], [-5.116, 5.781, -12.728], [-7.567, 11.333, -12.65], [2.023, 4.527, -12.621], [-4.34, 10.578, -12.715], [-11.1, 12.158, -12.628], [-2.719, 8.568, -11.917], [-3.446, 4.132, -11.915], [-6.237, 9.085, -11.852], [0.053, 3.663, -11.831], [-9.607, 10.452, -11.976], [-8.861, 15.131, -11.471], [-11.298, 13.644, -10.791], [-6.271, 11.131, -10.095], [1.969, 5.91, -10.47], [-2.022, 6.318, -10.394], [-6.154, 6.689, -10.324], [-8.151, 10.352, -8.381], [-0.06, 1.977, -8.79], [-4.085, 10.476, -8.675], [-8.577, 14.49, -8.734], [-4.09, 6.286, -8.706], [0.018, 6.262, -8.712], [-6.181, 13.887, -9.567], [-8.208, 8.25, -7.138], [-8.401, 12.455, -7.201], [-4.118, 4.188, -7.329], [-4.063, 8.343, -7.343], [-0.061, -0.049, -7.362], [0.014, 4.156, -7.382], [-6.237, 12.475, -5.896], [-10.483, 12.461, -5.904], [-2.024, 8.317, -5.933], [-6.104, 8.304, -5.879], [2.051, 4.146, -5.947], [-2.045, 4.145, -5.96], [-6.231, 10.385, -4.323], [-10.385, 10.385, -4.323], [-2.077, 6.231, -4.323], [-6.231, 6.231, -4.323], [2.077, 2.077, -4.323], [-2.077, 2.077, -4.323], [-4.154, 10.385, -2.726], [-8.308, 10.385, -2.726], [0.0, 6.231, -2.726], [-4.154, 6.231, -2.726], [-8.308, 14.54, -2.726], [0.0, 2.077, -2.726], [-8.308, 8.308, -1.363], [-8.308, 12.462, -1.363], [-4.154, 4.154, -1.363], [-4.154, 8.308, -1.363], [0.0, 0.0, -1.363], [0.0, 4.154, -1.363], [-6.231, 12.462, 0.0], [-10.385, 12.462, 0.0], [-2.077, 8.308, 0.0], [-6.231, 8.308, 0.0], [2.077, 4.154, 0.0], [-2.077, 4.154, 0.0], [-6.231, 10.385, 1.597], [-10.385, 10.385, 1.597], [-2.077, 6.231, 1.597], [-6.231, 6.231, 1.597], [2.077, 2.077, 1.597], [-2.077, 2.077, 1.597], [-4.154, 10.385, 3.195], [-8.308, 10.385, 3.195], [0.0, 6.231, 3.195], [-4.154, 6.231, 3.195], [-8.308, 14.54, 3.195], [0.0, 2.077, 3.195], [-8.308, 8.308, 4.557], [-8.308, 12.462, 4.557], [-4.154, 4.154, 4.557], [-4.154, 8.308, 4.557], [0.0, 0.0, 4.557], [0.0, 4.154, 4.557], [-6.206, 12.47, 6.003], [-10.375, 12.409, 5.904], [-2.08, 8.303, 5.984], [-6.205, 8.353, 5.915], [2.074, 4.165, 5.9], [-2.102, 4.162, 5.884], [-2.095, 6.162, 7.549], [1.988, 6.255, 7.476], [-10.316, 14.519, 7.439], [-2.106, 10.442, 7.536], [-10.169, 10.422, 7.66], [-6.204, 10.379, 7.664], [-0.03, 1.87, 8.949], [-8.258, 14.022, 9.056], [-0.045, 6.055, 9.185], [-4.146, 6.631, 9.22], [-3.889, 11.575, 9.201], [-9.014, 10.805, 10.175], [-8.177, 16.28, 10.052], [0.998, 3.964, 10.35], [-2.026, 9.226, 10.375], [-5.616, 9.937, 10.208], [-2.566, 4.459, 10.512], [-7.548, 8.914, 10.906], [-4.089, 8.251, 10.856], [-9.907, 14.536, 11.003], [-6.735, 13.79, 11.014], [-0.397, 7.515, 10.965], [-0.935, 2.712, 11.032], [-3.743, 10.664, 11.439], [-7.082, 11.264, 11.538], [-4.275, 5.874, 11.51], [-0.679, 5.196, 11.629], [-10.483, 12.081, 11.638], [2.77, 4.531, 11.779], [-5.24, 12.507, 12.087], [-5.927, 7.663, 12.022], [-2.324, 6.996, 12.039], [0.642, 1.431, 12.138], [1.284, 6.308, 12.125], [-8.516, 13.117, 12.14], [-3.87, 9.031, 13.034], [-0.347, 8.379, 13.081], [-7.331, 9.706, 13.106], [-0.967, 3.56, 13.15], [-10.744, 10.438, 13.137], [2.493, 2.843, 13.174], [-6.069, 6.048, 13.58], [-2.582, 5.396, 13.631], [-5.369, 10.879, 13.636], [-12.19, 12.297, 13.725], [0.929, 4.717, 13.715], [-8.79, 11.565, 13.715], [-8.413, 14.003, 14.384], [-9.162, 9.155, 14.34], [0.621, 2.266, 14.361], [-2.234, 7.806, 14.272], [-2.875, 2.981, 14.323], [-5.712, 8.467, 14.282], [-6.932, 12.141, 14.874], [-3.496, 11.457, 14.814], [-10.35, 12.847, 14.901], [-0.693, 5.949, 14.809], [2.815, 5.248, 14.84], [-4.185, 6.632, 14.788], [-8.166, 15.638, 15.914], [-8.891, 10.773, 15.907], [0.834, 3.896, 15.899], [-1.984, 9.411, 15.83], [-2.658, 4.585, 15.872], [-5.442, 10.082, 15.854], [-6.667, 13.757, 16.44], [-7.379, 8.914, 16.392], [-10.111, 14.468, 16.446], [-0.451, 7.549, 16.378], [-1.11, 2.702, 16.409], [-3.925, 8.235, 16.365], [-7.01, 11.336, 17.085], [-3.569, 10.653, 17.034], [-10.458, 12.032, 17.123], [-0.794, 5.125, 17.054], [2.699, 4.431, 17.086], [-4.277, 5.817, 17.022], [-8.524, 13.212, 17.626], [-5.073, 12.52, 17.608], [0.482, 1.45, 17.607], [-2.328, 6.988, 17.552], [1.156, 6.29, 17.561], [-5.783, 7.689, 17.574], [-6.551, 14.567, 18.663], [-7.254, 9.728, 18.636], [2.447, 2.815, 18.654], [-0.368, 8.351, 18.588], [-1.043, 3.504, 18.628], [-3.812, 9.048, 18.599], [-12.221, 12.293, 19.168], [-8.764, 11.598, 19.193], [0.904, 4.672, 19.13], [-6.031, 6.07, 19.104], [-2.581, 5.364, 19.098], [-5.314, 10.913, 19.164], [-8.422, 14.025, 19.842], [-9.106, 9.182, 19.844], [0.564, 2.253, 19.823], [-2.225, 7.788, 19.775], [-2.93, 2.936, 19.778], [-5.655, 8.494, 19.814], [-6.899, 12.167, 20.379], [-3.442, 11.489, 20.356], [-10.362, 12.859, 20.36], [-0.714, 5.904, 20.292], [2.772, 5.225, 20.311], [-4.162, 6.614, 20.303], [-8.181, 15.648, 21.399], [-8.849, 10.796, 21.426], [0.795, 3.865, 21.381], [-1.973, 9.406, 21.317], [-2.693, 4.546, 21.327], [-5.397, 10.11, 21.395], [-6.669, 13.803, 21.906], [-7.334, 8.945, 21.945], [-10.115, 14.461, 21.926], [-0.49, 7.524, 21.84], [-1.159, 2.681, 21.872], [-3.9, 8.223, 21.868]]}}, {"contact_face": "(001)", "contact_strains_percent": [4.9, -3.8], "area_angstrom2": 86.3, "formula": "As45Ga21In21Ni60Si50", "electron_barrier_eV": 0.06, "hole_barrier_eV": 0.46, "interface_energy_J_per_m2": 1.26, "rough_electron_barriers_at_the_semiconductors_upper_and_lower_faces_from_the_field_in_its_middle_eV": [-0.01, 0.14], "k_mesh": [6, 2, 1], "largest_force_eV_per_angstrom": 0.084, "relaxation_settled": true, "thickest_mixed_layer_angstrom": 0.0, "contact_atoms": 110, "contact_atoms_over_3.6_angstrom_from_the_semiconductors": 68, "structure_from_the_learned_potential": {"lattice_angstrom": [[4.154, 4.154, 0.0], [-12.462, 8.308, 0.0], [7.008, -1.731, 40.522]], "species": ["Ni", "Ni", "Ni", "Ni", "Ni", "Si", "Si", "Si", "Si", "Si", "Si", "Si", "Si", "Si", "Si", "Ni", "Ni", "Ni", "Ni", "Ni", "Ni", "Ni", "Ni", "Ni", "Ni", "As", "As", "As", "As", "As", "In", "In", "In", "In", "In", "As", "As", "As", "As", "As", "Ga", "Ga", "Ga", "Ga", "Ga", "As", "As", "As", "As", "As", "In", "In", "In", "In", "In", "As", "As", "As", "As", "As", "Ga", "Ga", "Ga", "Ga", "Ga", "As", "As", "As", "As", "As", "In", "In", "In", "In", "In", "As", "As", "As", "As", "As", "Ga", "Ga", "Ga", "Ga", "Ga", "As", "As", "As", "As", "As", "In", "In", "In", "In", "In", "As", "As", "As", "As", "As", "Ga", "Ga", "Ga", "Ga", "Ga", "As", "As", "In", "As", "As", "As", "Ga", "Ni", "Ni", "Ni", "Ni", "Ni", "Ni", "Ni", "Ni", "Ni", "Ni", "Si", "Si", "Si", "Si", "Si", "Si", "Si", "Si", "Si", "Si", "Ni", "Ni", "Ni", "Ni", "Ni", "Ni", "Ni", "Ni", "Ni", "Ni", "Si", "Si", "Si", "Si", "Si", "Si", "Si", "Si", "Si", "Si", "Ni", "Ni", "Ni", "Ni", "Ni", "Ni", "Ni", "Ni", "Ni", "Ni", "Si", "Si", "Si", "Si", "Si", "Si", "Si", "Si", "Si", "Si", "Ni", "Ni", "Ni", "Ni", "Ni", "Ni", "Ni", "Ni", "Ni", "Ni", "Si", "Si", "Si", "Si", "Si", "Si", "Si", "Si", "Si", "Si", "Ni", "Ni", "Ni", "Ni", "Ni"], "cartesian_positions_angstrom": [[-10.973, 8.153, -15.42], [2.317, 4.825, -15.404], [-7.582, 7.319, -15.396], [-0.91, 5.675, -15.359], [-4.196, 6.493, -15.344], [-9.035, 9.251, -14.893], [0.094, 1.765, -14.845], [-5.672, 8.452, -14.842], [-3.171, 2.698, -14.694], [-2.315, 7.695, -14.75], [-1.201, 4.023, -13.835], [-7.154, 10.689, -13.862], [1.948, 3.231, -13.844], [-7.9, 5.73, -13.794], [-4.42, 4.911, -13.708], [-12.64, 8.393, -13.34], [-9.279, 7.624, -13.342], [0.588, 5.21, -13.249], [-5.955, 6.886, -13.228], [-2.541, 6.084, -13.188], [-9.075, 10.074, -12.761], [-5.685, 9.364, -12.747], [0.131, 2.532, -12.704], [-6.348, 4.453, -12.653], [-2.833, 3.477, -12.467], [-1.766, 0.904, -11.832], [-10.839, 8.71, -11.869], [-0.771, 6.951, -11.879], [-4.168, 7.727, -11.892], [-7.52, 8.284, -11.85], [-2.244, 5.386, -10.29], [2.126, 2.641, -10.288], [-6.272, 5.923, -10.497], [-6.205, 10.512, -10.395], [-2.087, 2.588, -9.805], [-4.247, 6.152, -8.749], [-8.265, 10.47, -8.71], [-0.152, 6.146, -8.587], [-8.288, 6.224, -8.768], [0.142, 2.183, -8.546], [-8.281, 8.316, -7.373], [-4.27, 4.131, -7.286], [-4.197, 8.295, -7.383], [0.091, 0.025, -7.283], [0.043, 4.19, -7.134], [-10.315, 8.309, -5.931], [-6.317, 4.15, -5.927], [-6.235, 8.305, -5.962], [2.165, 4.169, -5.89], [-2.132, 4.147, -5.916], [-6.231, 10.385, -4.323], [-2.077, 6.231, -4.323], [-6.231, 6.231, -4.323], [-10.385, 10.385, -4.323], [-2.077, 2.077, -4.323], [-8.308, 6.231, -2.726], [0.0, 6.231, -2.726], [-4.154, 6.231, -2.726], [-8.308, 10.385, -2.726], [0.0, 2.077, -2.726], [-8.308, 8.308, -1.363], [-4.154, 4.154, -1.363], [-4.154, 8.308, -1.363], [0.0, 0.0, -1.363], [0.0, 4.154, -1.363], [-10.385, 8.308, 0.0], [-6.231, 4.154, 0.0], [-6.231, 8.308, 0.0], [2.077, 4.154, 0.0], [-2.077, 4.154, 0.0], [-6.231, 10.385, 1.597], [-2.077, 6.231, 1.597], [-6.231, 6.231, 1.597], [-10.385, 10.385, 1.597], [-2.077, 2.077, 1.597], [-8.308, 6.231, 3.195], [0.0, 6.231, 3.195], [-4.154, 6.231, 3.195], [-8.308, 10.385, 3.195], [0.0, 2.077, 3.195], [-8.308, 8.308, 4.557], [-4.154, 4.154, 4.557], [-4.154, 8.308, 4.557], [0.0, 0.0, 4.557], [0.0, 4.154, 4.557], [-10.383, 8.317, 5.926], [-6.234, 4.12, 5.953], [-6.233, 8.261, 5.926], [2.078, 4.162, 5.918], [-2.075, 4.19, 5.938], [-6.248, 10.358, 7.461], [-2.06, 2.101, 7.488], [2.055, 2.096, 7.512], [-6.232, 6.19, 7.543], [-2.079, 6.226, 7.61], [-8.3, 10.422, 9.078], [-8.359, 6.182, 9.107], [-0.009, 2.1, 9.129], [0.08, 6.231, 9.159], [-4.2, 6.208, 9.205], [-8.466, 8.308, 10.344], [4.12, 4.167, 10.475], [0.127, 4.146, 10.534], [-4.067, 4.132, 10.59], [-4.243, 8.345, 10.601], [-6.469, 8.326, 11.762], [-10.443, 8.717, 11.828], [-2.119, 7.244, 11.879], [2.174, 4.071, 11.956], [-1.963, 4.522, 11.942], [-5.622, 6.038, 12.717], [-9.062, 6.746, 12.995], [-4.135, 3.962, 13.27], [-10.206, 10.512, 13.357], [-3.372, 9.032, 13.469], [-1.181, 2.998, 13.452], [-6.786, 9.716, 13.55], [-0.94, 5.647, 13.921], [-7.103, 7.323, 14.108], [-10.675, 8.156, 14.104], [2.593, 4.754, 14.085], [-3.864, 6.574, 14.12], [-3.031, 2.398, 14.512], [0.364, 1.725, 14.552], [-8.685, 9.248, 14.626], [-1.882, 7.637, 14.633], [-5.2, 8.454, 14.684], [-4.106, 4.803, 15.467], [2.379, 3.069, 15.515], [-0.934, 3.978, 15.455], [-7.472, 5.706, 15.65], [-6.758, 10.659, 15.624], [-8.961, 7.62, 16.173], [-12.36, 8.445, 16.152], [-2.278, 5.97, 16.161], [0.967, 5.071, 16.172], [-5.555, 6.813, 16.212], [-5.93, 4.304, 16.812], [-2.715, 3.427, 16.773], [-5.176, 9.295, 16.859], [-8.583, 10.092, 16.849], [0.543, 2.622, 16.792], [-0.454, 6.442, 17.429], [-1.352, 1.471, 17.4], [-3.72, 7.309, 17.411], [-7.107, 8.132, 17.382], [-10.51, 8.966, 17.367], [-5.693, 5.938, 18.371], [-2.407, 5.075, 18.326], [-9.062, 6.781, 18.376], [-8.27, 11.745, 18.351], [0.877, 4.234, 18.36], [-4.297, 3.93, 18.952], [-1.033, 3.102, 18.945], [-3.451, 8.934, 18.934], [-6.826, 9.767, 18.919], [-10.177, 10.588, 18.93], [-0.594, 5.588, 19.621], [2.71, 4.772, 19.607], [-3.872, 6.423, 19.615], [-7.22, 7.268, 19.592], [-10.585, 8.109, 19.581], [-1.978, 7.584, 20.186], [-2.836, 2.587, 20.213], [-5.31, 8.42, 20.139], [-8.663, 9.255, 20.15], [0.47, 1.775, 20.186], [-4.204, 4.792, 21.156], [-0.876, 3.955, 21.158], [-7.547, 5.635, 21.13], [-6.718, 10.619, 21.105], [2.444, 3.129, 21.128], [-5.64, 6.789, 21.685], [-2.298, 5.943, 21.714], [-8.971, 7.625, 21.683], [-12.26, 8.446, 21.717], [1.046, 5.1, 21.738], [-6.055, 4.284, 22.368], [-2.705, 3.444, 22.398], [-5.238, 9.277, 22.344], [-8.526, 10.109, 22.368], [0.635, 2.623, 22.396], [-0.467, 6.439, 22.941], [-1.277, 1.472, 22.979], [-3.815, 7.276, 22.92], [-7.142, 8.118, 22.928], [-10.429, 8.977, 22.978], [-5.789, 5.925, 23.886], [-2.42, 5.092, 23.92], [-9.099, 6.75, 23.873], [-8.194, 11.742, 23.908], [0.959, 4.248, 23.951], [-4.34, 3.938, 24.448], [-0.97, 3.113, 24.501], [-3.548, 8.924, 24.441], [-6.847, 9.749, 24.48], [-10.084, 10.593, 24.553]]}, "structure_relaxed_in_r2scan": {"lattice_angstrom": [[4.154, 4.154, 0.0], [-12.462, 8.308, 0.0], [7.024, -1.732, 40.487]], "species": ["Ni", "Ni", "Ni", "Ni", "Ni", "Si", "Si", "Si", "Si", "Si", "Si", "Si", "Si", "Si", "Si", "Ni", "Ni", "Ni", "Ni", "Ni", "Ni", "Ni", "Ni", "Ni", "Ni", "As", "As", "As", "As", "As", "In", "In", "In", "In", "In", "As", "As", "As", "As", "As", "Ga", "Ga", "Ga", "Ga", "Ga", "As", "As", "As", "As", "As", "In", "In", "In", "In", "In", "As", "As", "As", "As", "As", "Ga", "Ga", "Ga", "Ga", "Ga", "As", "As", "As", "As", "As", "In", "In", "In", "In", "In", "As", "As", "As", "As", "As", "Ga", "Ga", "Ga", "Ga", "Ga", "As", "As", "As", "As", "As", "In", "In", "In", "In", "In", "As", "As", "As", "As", "As", "Ga", "Ga", "Ga", "Ga", "Ga", "As", "As", "In", "As", "As", "As", "Ga", "Ni", "Ni", "Ni", "Ni", "Ni", "Ni", "Ni", "Ni", "Ni", "Ni", "Si", "Si", "Si", "Si", "Si", "Si", "Si", "Si", "Si", "Si", "Ni", "Ni", "Ni", "Ni", "Ni", "Ni", "Ni", "Ni", "Ni", "Ni", "Si", "Si", "Si", "Si", "Si", "Si", "Si", "Si", "Si", "Si", "Ni", "Ni", "Ni", "Ni", "Ni", "Ni", "Ni", "Ni", "Ni", "Ni", "Si", "Si", "Si", "Si", "Si", "Si", "Si", "Si", "Si", "Si", "Ni", "Ni", "Ni", "Ni", "Ni", "Ni", "Ni", "Ni", "Ni", "Ni", "Si", "Si", "Si", "Si", "Si", "Si", "Si", "Si", "Si", "Si", "Ni", "Ni", "Ni", "Ni", "Ni"], "cartesian_positions_angstrom": [[-10.991, 8.146, -15.424], [2.322, 4.821, -15.4], [-7.608, 7.318, -15.378], [-0.929, 5.688, -15.35], [-4.246, 6.505, -15.318], [-9.071, 9.282, -14.893], [0.087, 1.784, -14.847], [-5.723, 8.498, -14.81], [-3.183, 2.711, -14.72], [-2.355, 7.716, -14.765], [-1.214, 4.057, -13.824], [-7.157, 10.67, -13.876], [1.96, 3.217, -13.849], [-7.917, 5.726, -13.778], [-4.434, 4.901, -13.704], [-12.624, 8.392, -13.363], [-9.285, 7.635, -13.4], [0.647, 5.182, -13.307], [-5.954, 6.902, -13.222], [-2.563, 6.094, -13.218], [-9.088, 10.087, -12.74], [-5.712, 9.388, -12.7], [0.12, 2.544, -12.718], [-6.361, 4.455, -12.668], [-2.835, 3.432, -12.484], [-1.724, 1.0, -11.859], [-10.813, 8.646, -11.883], [-0.796, 6.942, -11.891], [-4.19, 7.782, -11.821], [-7.545, 8.207, -11.884], [-2.252, 5.395, -10.292], [2.162, 2.64, -10.352], [-6.254, 5.851, -10.496], [-6.136, 10.462, -10.367], [-2.13, 2.599, -9.798], [-4.252, 6.152, -8.719], [-8.245, 10.46, -8.728], [-0.178, 6.14, -8.551], [-8.245, 6.231, -8.717], [0.15, 2.198, -8.589], [-8.274, 8.328, -7.354], [-4.269, 4.134, -7.264], [-4.193, 8.298, -7.361], [0.099, 0.023, -7.312], [0.058, 4.173, -7.134], [-10.32, 8.313, -5.934], [-6.318, 4.148, -5.908], [-6.231, 8.31, -5.948], [2.181, 4.167, -5.894], [-2.123, 4.142, -5.913], [-6.231, 10.385, -4.323], [-2.077, 6.231, -4.323], [-6.231, 6.231, -4.323], [-10.385, 10.385, -4.323], [-2.077, 2.077, -4.323], [-8.308, 6.231, -2.726], [0.0, 6.231, -2.726], [-4.154, 6.231, -2.726], [-8.308, 10.385, -2.726], [0.0, 2.077, -2.726], [-8.308, 8.308, -1.363], [-4.154, 4.154, -1.363], [-4.154, 8.308, -1.363], [0.0, 0.0, -1.363], [0.0, 4.154, -1.363], [-10.385, 8.308, 0.0], [-6.231, 4.154, 0.0], [-6.231, 8.308, 0.0], [2.077, 4.154, 0.0], [-2.077, 4.154, 0.0], [-6.231, 10.385, 1.597], [-2.077, 6.231, 1.597], [-6.231, 6.231, 1.597], [-10.385, 10.385, 1.597], [-2.077, 2.077, 1.597], [-8.308, 6.231, 3.195], [0.0, 6.231, 3.195], [-4.154, 6.231, 3.195], [-8.308, 10.385, 3.195], [0.0, 2.077, 3.195], [-8.308, 8.308, 4.557], [-4.154, 4.154, 4.557], [-4.154, 8.308, 4.557], [0.0, 0.0, 4.557], [0.0, 4.154, 4.557], [-10.385, 8.318, 5.922], [-6.237, 4.12, 5.944], [-6.236, 8.264, 5.911], [2.08, 4.16, 5.912], [-2.074, 4.196, 5.935], [-6.242, 10.353, 7.461], [-2.047, 2.099, 7.486], [2.058, 2.096, 7.522], [-6.231, 6.198, 7.539], [-2.088, 6.232, 7.625], [-8.297, 10.419, 9.082], [-8.36, 6.184, 9.098], [-0.006, 2.102, 9.144], [0.088, 6.246, 9.149], [-4.21, 6.208, 9.219], [-8.461, 8.3, 10.35], [4.12, 4.161, 10.49], [0.125, 4.173, 10.528], [-4.084, 4.123, 10.628], [-4.24, 8.351, 10.625], [-6.466, 8.347, 11.743], [-10.44, 8.723, 11.826], [-2.122, 7.253, 11.895], [2.16, 4.039, 11.947], [-1.941, 4.557, 11.955], [-5.613, 6.049, 12.762], [-9.089, 6.712, 13.007], [-4.142, 3.996, 13.315], [-10.198, 10.495, 13.348], [-3.368, 9.01, 13.482], [-1.15, 3.018, 13.452], [-6.847, 9.711, 13.526], [-0.896, 5.646, 13.998], [-7.14, 7.306, 14.14], [-10.724, 8.164, 14.091], [2.625, 4.73, 14.063], [-3.865, 6.57, 14.177], [-2.995, 2.387, 14.475], [0.379, 1.744, 14.563], [-8.713, 9.232, 14.619], [-1.88, 7.632, 14.638], [-5.244, 8.488, 14.656], [-4.098, 4.802, 15.509], [2.415, 3.048, 15.518], [-0.909, 3.946, 15.485], [-7.481, 5.68, 15.64], [-6.756, 10.634, 15.587], [-8.965, 7.616, 16.172], [-12.339, 8.442, 16.15], [-2.266, 5.975, 16.181], [0.991, 5.081, 16.156], [-5.585, 6.839, 16.196], [-5.946, 4.322, 16.816], [-2.683, 3.436, 16.796], [-5.18, 9.303, 16.861], [-8.567, 10.092, 16.867], [0.579, 2.622, 16.812], [-0.437, 6.439, 17.411], [-1.33, 1.461, 17.396], [-3.741, 7.301, 17.398], [-7.116, 8.141, 17.385], [-10.486, 8.949, 17.381], [-5.718, 5.962, 18.364], [-2.416, 5.094, 18.337], [-9.083, 6.788, 18.377], [-8.269, 11.752, 18.353], [0.879, 4.252, 18.357], [-4.32, 3.939, 18.922], [-1.029, 3.104, 18.924], [-3.469, 8.934, 18.918], [-6.84, 9.77, 18.93], [-10.176, 10.585, 18.929], [-0.597, 5.591, 19.62], [2.707, 4.772, 19.615], [-3.898, 6.429, 19.608], [-7.246, 7.272, 19.593], [-10.595, 8.107, 19.604], [-1.996, 7.592, 20.156], [-2.843, 2.605, 20.178], [-5.329, 8.441, 20.132], [-8.67, 9.273, 20.165], [0.468, 1.781, 20.175], [-4.196, 4.782, 21.131], [-0.868, 3.943, 21.14], [-7.528, 5.621, 21.119], [-6.706, 10.606, 21.122], [2.449, 3.118, 21.132], [-5.618, 6.787, 21.642], [-2.276, 5.936, 21.676], [-8.952, 7.621, 21.663], [-12.262, 8.453, 21.703], [1.05, 5.108, 21.7], [-6.039, 4.279, 22.346], [-2.7, 3.447, 22.372], [-5.212, 9.276, 22.345], [-8.52, 10.114, 22.383], [0.633, 2.629, 22.392], [-0.455, 6.424, 22.921], [-1.281, 1.466, 22.957], [-3.797, 7.264, 22.883], [-7.121, 8.118, 22.898], [-10.424, 8.965, 22.945], [-5.787, 5.936, 23.841], [-2.427, 5.098, 23.898], [-9.086, 6.768, 23.857], [-8.211, 11.762, 23.914], [0.933, 4.265, 23.936], [-4.361, 3.938, 24.401], [-1.004, 3.116, 24.463], [-3.547, 8.92, 24.393], [-6.839, 9.758, 24.442], [-10.103, 10.596, 24.506]]}}], "notes_on_the_results": {"notes": ["in cell 1 the two interfaces together are rich in the semiconductor's anions, as the search could choose among a face's endings and add atoms; a real contact with fewer to draw on could have another barrier", "at electron barriers under 0.17 eV the Fermi level is inside r²SCAN's own conduction band, whose electrons may hold the barrier up", "the search could add or remove atoms at the chemical potentials given, as if from a reservoir, and the interface energy includes what that gained; had the two crystals been their only source, with pure elements left over or the alloy's proportions shifted, the same cells would give 1.69 J/m², or less if those elements reacted in turn", "along (001) this ordered alloy is a stack of pure planes, and the search tried only three of each face's four endings, so which parent compound's layer meets the contact, and a surplus of up to a plane, may come from that limit or from only a slight preference", "the calculated gap is 0.2 to 0.4 eV narrower than the measured one"]}, "run_times": ["structure search with the learned potential PET-MAD, 6 runs (136 to 227 atoms): 742 to 1,156 s each on 16 vCPUs (AMD EPYC, Intel Xeon).", "r²SCAN relaxation in our DFT code, 2 runs (136 to 197 atoms): 278 to 630 s each on 16 vCPUs (AMD EPYC, Intel Xeon).", "r²SCAN single point in our DFT code (136 atoms): 742 s on 16 vCPUs (AMD EPYC).", "r²SCAN relaxation in our DFT code, 2 runs (207 to 227 atoms): 296 to 373 s each on 60 vCPUs (AMD EPYC).", "r²SCAN single point in our DFT code, 3 runs (197 to 227 atoms): 205 to 330 s each on 60 vCPUs (AMD EPYC)."]}